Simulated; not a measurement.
{"film": "amorphous Ga–Zn oxide (Ga:Zn = 1:1)", "defect": "one added H", "method": "Plane-wave PAW DFT in VASP 6.6.1, with the potentials In_d, Ga_d_GW, Zn, O and H, at 450 eV, in a periodic amorphous cell of about 72 metal atoms, made self-consistent at the one k-point (¼, ¼, ¼). Each run begins with a rough one in PBEsol, which in a charged cell gives a BRMIX warning, as it starts from neutral atoms. Every run is a single point at a structure that r²SCAN relaxed in our DFT code, in a cell that a learned potential had quenched. A defect's structure is a minimum from a search about one site. It needn't be the lowest there, nor its charge the stable one. The cell has one defect for about 100 O, and a uniform background cancels any charge. Its O are matched to the perfect film's by the least movement, which also names any vacant site, and a distance from the defect is from the nearest of that site and its H. r²SCAN and LAK are meta-GGAs, and HSE06 is a screened hybrid. A shift is a core electron's binding energy, as XPS sees it, less its element's mean in the perfect cell. An initial-state shift has no hole, and is that of the depth of r²SCAN's 1s level, for the metals too. A shift with the hole comes from the cost in total energy of taking an electron from one atom's O 1s, In 3d, Ga 2p or Zn 2p shell and out of the cell, while the valence electrons relax, without spin, and the atoms and the other core electrons are held. That cost less the 1s level's depth is set against its mean over eight O, or two atoms of that metal, drawn at random from the perfect cell, and the difference is added to the initial-state shift. A defect's cell is aligned with the perfect one on the levels of the half of the atoms that lie furthest from the defect. The atoms described are any hydroxyl's O, the nearest metal to any H on metal and, where electrons are trapped, the nearby metal or pair of metals whose spheres gain most s electrons in r²SCAN. Beside an H, those must also match the metals that hold the electrons in our DFT code. If that leaves no O or no metal, the most changed one is added, which is that within 4 Å whose 1s level the defect moves most, up or down. In, Ga and Zn count as bonded to O within 2.65, 2.35 and 2.5 Å, and to H within 2.45, 2.2 and 2.25, and H to O within 1.3.", "film's_making": "The film is modelled by 8 cubic, periodic and stoichiometric cells of 162 atoms, with no surface and no hydrogen of their own. A learned potential cooled each from a melt, at 10 K/ps from 1,900 to 700 K, at no pressure. r²SCAN relaxed the cells to zero pressure, though a cube keeps a shear stress of about 1 GPa, and aged them: it put a vacancy (neutral, and +2) or a proton at each O, or a hydride beside each metal atom, relaxed, undid that and relaxed again, and kept any form that was over 0.04 eV lower with no O–O or metal–metal bond. A wider search can still find lower ones. A sputtered or ALD film isn't made so, and its structure may differ.", "known_errors": "An initial-state shift can have the wrong sign beside a defect: in our first 450 or so defects, r²SCAN's hole added 0.4 to 1.0 eV at a hydroxyl, and took 0.3 to 1.0 eV from a metal with trapped electrons, 0.2 ± 0.1 from a hydride's metal and 0.1 ± 0.2 from an O beside a vacancy. Beside a charged defect that was alone, with no free carriers, the shifts would be roughly 0.2 eV higher for each positive charge and lower for each negative one, which can be 100% of them, and that isn't added. The few drawn atoms leave the zero of the shifts with a hole unsure by about 0.04 eV, or 8% of a shift of 0.5 eV. In five defects' cells, a cutoff of 600 eV or four k-points moved r²SCAN's shifts by at most 0.01 eV, or 2% of their mean size. Between gases, such shifts were within about 5% of those of PySCF with all electrons, though each metal had only two or three gases. No larger cell was tried, and no second code has repeated a film.", "lab_check": "Against hydroxyls' measured O 1s shifts in eight crystalline hydroxides and oxyhydroxides, r²SCAN's were 14% (0.16 eV) off on average, mostly too small, which passes our bar of 25%. LAK's and HSE06's were 12% off. In amorphous InGaZnO₄, ZnGa₂O₄ and ZnAl₂O₄, seven separations of O 1s from a metal's line, less the same in that metal's own oxide, were 92% (0.23 eV) off in r²SCAN, which misses that bar, though the sources themselves scatter by 0.1 to 0.3 eV. The shifts of metal–metal bonds in GaSe and InSe had the right sign and were 33% too small, but are too few for a test. No shift at a vacancy or a hydride was checked.", "series": "XPS shifts: added H atoms in amorphous Ga–Zn oxide (Ga:Zn = 1:1)", "cell": {"name": "cell 3, site 128", "atoms_with_no_defect": "Ga36 Zn36 O90", "side_Å": 12.71, "film's_density_g/cm³": 5.17}, "charge": "+1", "hydrogen_is": "a hydroxyl", "atoms_within_4_Å_of_the_defect_or_described_below,_by_their_numbers_in_this_cell,_xyz_in_Å": "H 162: 0.00 0.00 0.00; O 124: 0.97 -0.07 0.10; O 101: -0.87 0.37 -1.60; Ga 33: 0.53 -0.72 -2.23; Ga 4: 1.68 1.53 0.82; Zn 52: 1.32 -2.03 0.42; Zn 66: -0.92 2.20 -0.99; O 103: -0.32 -2.30 1.28; O 128: 0.06 2.62 0.64; Zn 54: -0.41 -1.01 2.69; O 118: 0.40 0.75 2.85; O 112: 1.29 -2.22 -1.54; O 131: 2.59 2.13 -0.74; Zn 37: -0.68 2.37 2.52; O 150: 3.11 0.54 1.62; Zn 55: -2.19 -0.02 -2.91; O 80: -2.33 -2.66 -1.00; O 153: 1.61 0.38 -3.30; Ga 24: -1.70 -3.32 0.63; Ga 26: 2.11 1.97 -2.50; O 84: -0.83 -1.72 -3.35; O 136: -2.50 2.07 2.16; O 135: 0.49 2.92 -2.58", "atoms": [{"line": "O 1s of atom 124", "is": "a hydroxyl's O", "neighbours_(and_how_many_O_each_metal_has)": "Ga at 1.90 Å (5 O), Zn at 2.02 Å (4 O); H at 0.973 Å", "from_the_defect_Å": 0.97, "in_the_perfect_film": "Ga at 1.84 Å (5 O), Ga at 1.88 Å (4 O), Zn at 1.96 Å (4 O)", "moved_from_there_Å": 0.36, "initial-state_shift_in_r²SCAN_eV": 0.48, "of_which_the_change_from_the_perfect_film_eV": 1.32, "shift_with_the_hole_eV": {"r²SCAN": 1.04, "LAK": 1.15, "HSE06": 1.06}}, {"line": "Ga 2p of atom 33", "is": "the most changed metal within 4 Å", "neighbours": "O at 1.83, 1.87, 1.88 and 2.03 Å; nearest metal Zn at 2.89 Å", "from_the_defect_Å": 2.4, "in_the_perfect_film": "O at 1.86, 1.86, 1.88 and 1.91 Å; nearest metal Zn at 2.76 Å", "moved_from_there_Å": 0.43, "initial-state_shift_in_r²SCAN_eV": 0.61, "of_which_the_change_from_the_perfect_film_eV": 0.7, "shift_with_the_hole_eV": {"r²SCAN": 0.62, "LAK": 0.63, "HSE06": 0.66}}], "other_atoms_within_4_Å": {"columns": "the atom (and its neighbours), its distance from the defect in Å, its initial-state shift in r²SCAN, and the change in that from the perfect film, in eV", "rows": ["O 101 (GaZn2) 1.85 -0.05 0.35", "Ga 4 (5 O) 2.42 -0.05 0.22", "Zn 52 (4 O) 2.46 0.42 0.30", "Zn 66 (4 O, was 3 O) 2.59 0.58 -0.05", "O 103 (GaZn2) 2.65 -0.01 0.07", "O 128 (GaZn3) 2.69 0.19 -0.10", "Zn 54 (4 O) 2.90 0.27 0.10", "O 118 (GaZn2) 2.97 0.25 0.11", "O 112 (Ga2Zn) 3.00 -0.11 0.36", "O 131 (Ga3Zn) 3.43 -0.03 0.12", "Zn 37 (4 O) 3.53 0.05 0.01", "O 150 (Ga2Zn) 3.54 -0.19 0.10", "Zn 55 (4 O) 3.64 0.54 0.50", "O 80 (Ga2Zn) 3.68 0.16 0.13", "O 153 (Ga2Zn) 3.69 0.64 0.27", "Ga 24 (4 O) 3.78 -0.14 0.02", "Ga 26 (4 O) 3.82 0.60 0.32", "O 84 (Ga3Zn, was Ga2Zn) 3.86 1.21 0.70", "O 136 (GaZn2) 3.90 -0.29 -0.07", "O 135 (Ga2Zn2, was Ga2Zn) 3.93 0.86 0.61"]}, "initial-state_shifts_in_r²SCAN_of_the_cell's_89_O_other_than_a_hydroxyl's": {"mean_change_from_the_perfect_film_of_the_12_within_4_Å_eV": 0.22, "greatest_eV": {"here": 1.21, "at_the_same_sites_in_the_perfect_film": 1.06}, "number_over_+0.8_eV": {"here": 8, "at_the_same_sites_in_the_perfect_film": 5}}, "rough_addition_to_the_shifts_beside_the_defect_if_it_were_alone,_with_no_background_or_free_carriers,_as_a_point_charge_in_the_film's_calculated_static_permittivity_eV": 0.24, "mean_seconds_for_one_hole_on_16_vCPUs,_with_the_last_two_starting_from_r²SCAN's_orbitals": {"the start in PBEsol": 238, "r²SCAN": 289, "LAK": 276, "HSE06": 2494}, "run_times": ["r²SCAN ground state, with core levels and field gradients, in VASP, 2 runs (162 to 163 atoms): 385 to 829 s each on 16 vCPUs (Intel Xeon).", "single points with a core hole in r²SCAN, then LAK, then HSE06, in VASP, 2 runs (163 atoms): 2,930 to 3,670 s each on 16 vCPUs (Intel Xeon).", "LAK ground state, with core levels and field gradients, in VASP (163 atoms): 455 s on 16 vCPUs (Intel Xeon).", "HSE06 ground state, with core levels and field gradients, in VASP (163 atoms): 2,950 s on 16 vCPUs (Intel Xeon)."]}